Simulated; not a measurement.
{"formula": "Ca2B5O9Cl·H2O", "space_group": "P1", "property": "Seebeck coefficient against doping and temperature", "of": {"carriers": "electrons"}, "method": {"name": "Boltzmann equation at a constant relaxation time, on HSE06's bands with spin–orbit coupling, as our own script fitted them to its levels and r²SCAN's", "program": "The DFT code and BoltzTraP2 26.3.1", "known_error": "In our only tests with gaps over 1 eV in r²SCAN, on three oxides and TiCoSb, whose gaps reach 2.2 eV, it fell short of all 14 measured coefficients, typically by a third."}, "notes": ["BoltzTraP2 interpolated the bands from 220 k-points that symmetry leaves distinct, and misses further points near the edges by about 1 meV.", "Each mass is that of one parabolic band with as many electrons and the same conductivity or Seebeck coefficient.", "The values without an axis are for grains of all orientations side by side. In so low a symmetry the axes are the conductivity's principal ones, which are found anew at each doping and temperature.", "While one sign of carrier conducts, the coefficient depends on how the relaxation time changes with energy, and not on its length. The second set of values has scattering in proportion to the density of states, which in doped crystals missed measurements by more, nearly always falling short, and sometimes had the wrong sign.", "The highest power factor is sought among the dopings of 10¹⁷ to 10²¹ per cm³ that give the coefficient the carriers' own sign, and leave the Fermi level within 0.5 eV of the gap.", "Doping only moves the Fermi level in the static crystal's bands, which is crude at 10²¹ per cm³. Phonon drag and polarons are left out, and whether the crystal can be so doped or so heated isn't calculated.", "The remaining notes are on the crystal's structure and ground state.", "The gap in r²SCAN is typically 20 to 30% too narrow, by our tests."], "caution": "Some of these results are doubtful; see the notes after them.", "values": {"net_doping_per_cm3": [1e+18, 1e+19, 1e+20, 1e+21], "seebeck_coefficient_microvolt_per_K": {"300 K": [-422, -230, -78, null], "600 K": [-512, -316, -137, null], "900 K": [-565, -368, -181, null]}, "seebeck_coefficient_with_scattering_by_density_of_states_microvolt_per_K": {"300 K": [-371, -185, -52, null], "600 K": [-462, -268, -96, null], "900 K": [-512, -315, -131, null]}, "seebeck_coefficient_by_axis_microvolt_per_K": {"best conducting": {"300 K": [-425, -233, -80, null], "600 K": [-517, -321, -141, null], "900 K": [-572, -375, -188, null]}, "second": {"300 K": [-420, -228, -76, null], "600 K": [-509, -313, -134, null], "900 K": [-561, -364, -176, null]}, "third": {"300 K": [-419, -227, -76, null], "600 K": [-509, -313, -134, null], "900 K": [-560, -362, -175, null]}}, "conductivity_over_relaxation_time_1e18_per_ohm_m_s": {"300 K": [0.048, 0.48, 4.7, null], "600 K": [0.047, 0.47, 4.5, null], "900 K": [0.045, 0.45, 4.3, null]}, "conductivity_over_relaxation_time_by_axis_1e18_per_ohm_m_s": {"best conducting": {"300 K": [0.055, 0.55, 5.5, null], "600 K": [0.055, 0.55, 5.4, null], "900 K": [0.054, 0.54, 5.3, null]}, "second": {"300 K": [0.046, 0.46, 4.4, null], "600 K": [0.044, 0.44, 4.2, null], "900 K": [0.041, 0.41, 3.9, null]}, "third": {"300 K": [0.044, 0.44, 4.1, null], "600 K": [0.042, 0.42, 4.0, null], "900 K": [0.039, 0.39, 3.7, null]}}, "fermi_level_above_the_conduction_band_bottom_eV": {"300 K": [-0.06, 0.01, 0.13, null], "600 K": [-0.18, -0.05, 0.11, null], "900 K": [-0.32, -0.13, 0.08, null]}, "conductivity_mass_in_electron_masses": {"300 K": [0.58, 0.59, 0.6, null], "600 K": [0.6, 0.6, 0.62, null], "900 K": [0.63, 0.63, 0.65, null]}, "seebeck_mass_in_electron_masses": {"300 K": [0.57, 0.58, 0.58, null], "600 K": [0.58, 0.58, 0.58, null], "900 K": [0.58, 0.58, 0.58, null]}, "highest_power_factor_over_relaxation_time_1e10_W_per_m_K2_s": {"300 K": 3.2, "600 K": 8.5, "900 K": 15}, "doping_at_that_power_factor_per_cm3": {"300 K": 4e+19, "600 K": 9e+19, "900 K": 2e+20}, "seebeck_coefficient_at_that_power_factor_microvolt_per_K": {"300 K": -128, "600 K": -142, "900 K": -145}, "gap_of_these_bands_eV": 6.92}, "structure": {"cell": {"a": 6.272, "b": 6.464, "c": 6.563, "alpha": 74.04, "beta": 61.78, "gamma": 61.38}, "sites": [["Ca", "1a", 0, 0, 0], ["Ca", "1a", 0.1036, 0.5505, 0.5541], ["H", "1a", 0.6847, 0.5184, 1.0169], ["H", "1a", 0.9235, 0.4782, 0.0678], ["B", "1a", 0.0353, 0.0987, 0.5284], ["B", "1a", 0.3916, 0.997, 0.1326], ["B", "1a", 0.5037, 0.8779, 0.463], ["B", "1a", 0.6225, 0.4296, 0.5481], ["B", "1a", 0.6338, 0.0219, 0.6832], ["O", "1a", 0.1344, 0.0335, 0.2903], ["O", "1a", 0.2446, 0.0572, 0.5883], ["O", "1a", 0.4299, 0.9968, 0.9114], ["O", "1a", 0.469, 0.6551, 0.4997], ["O", "1a", 0.5208, 0.2694, 0.5897], ["O", "1a", 0.5857, 0.9441, 0.205], ["O", "1a", 0.7011, 0.8544, 0.5295], ["O", "1a", 0.8682, 0.3576, 0.5415], ["O", "1a", 0.8796, 0.969, 0.7006], ["O", "1a", 0.8769, 0.4339, 0.9694], ["Cl", "1a", 0.2901, 0.5296, 0.0806]], "relaxed_in": "r²SCAN", "starting_structure": "a measured one from the Crystallography Open Database"}, "ground_state": {"method": "r²SCAN", "program": "dft", "energy_above_hull_meV_per_atom": 0, "magnetic_order": "none"}, "notes_on_the_results": {"notes": ["The bands are r²SCAN's, corrected by a fit to HSE06's own levels at 44 k-points. Near the edges the fit misses a point that is left out of it by about 4 meV, on average.", "The bands have a gap of 6.92 eV, against a gap of 5.81 eV in r²SCAN with spin–orbit coupling.", "Within 0.3 eV of their bottom, the conduction bands have minima at Γ (one valley).", "A null Seebeck coefficient at one doping is where the Fermi level would lie over 0.5 eV beyond the gap, which wasn't calculated."]}, "run_times": {"this_property": ["r²SCAN+SOC single point with band energies, 5 runs (20 atoms, 4×4×4 k-mesh): from 16 s (bands at 18 k-points) to 50 s (bands at 111 k-points) on 16 vCPUs (AMD EPYC), summing to 2.8 min.", "Gaussian-process model of a hybrid's correction to the bands, 3 runs: 2 to 3 s each on 4 vCPUs (AMD EPYC), summing to 7 s.", "HSE06+SOC single point with band energies, 2 runs (20 atoms, 3×3×3 k-mesh, light settings): 2.0 min (bands at 12 k-points) and 3.0 min (bands at 18 k-points) on 16 vCPUs.", "BoltzTraP2, band interpolation and Boltzmann transport (20 atoms, 20 bands, 220 irreducible k-points): 17 s on 4 vCPUs (AMD EPYC).", "BoltzTraP2, band interpolation and search for valleys (20 atoms, 20 bands, 220 irreducible k-points): 6 s on 4 vCPUs (AMD EPYC).", "Together these used 2.1 vCPU-hours."]}}